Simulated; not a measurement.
{"formula": "TiS3", "space_group": "P2_1/m", "property": "the optical frequencies, with the atoms that move in each", "method": {"name": "lattice dynamics at Γ, starting from the crystal as relaxed in revTPSS", "program": "VASP 6.6.1", "run_in": "revTPSS", "as_run": ["VASP calculated the vibrations at Γ from displacements in revTPSS, for the relaxed crystal."], "in_general": "The harmonic frequencies at the zone centre of the primitive cell are calculated in the ground state's own method and magnetic order, for a metal or an insulator. They leave out the longitudinal shift, anharmonicity and the rest of the zone, so they can't show that a crystal is stable. Against 15 or more crystals' measurements, r²SCAN's and HSE06's highest frequency was typically 2 or 3% off, more if soft. Our DFT code gives the force constants, or VASP the forces on displaced atoms, from which our own scripts take them. The scripts impose the crystal's symmetry and the acoustic sum rule, and find the modes."}, "notes": ["VASP calculated the vibrations at Γ from displacements in revTPSS, for the relaxed crystal."], "caution": "Some of these results are doubtful; see the notes after them.", "values": {"lowest_optical_vibration_at_Γ_in_cm⁻¹": 76, "highest_vibration_at_Γ_without_the_longitudinal_shift_in_cm⁻¹": 552}, "structure": {"cell": {"a": 5.01, "b": 3.395, "c": 10.396, "beta": 94.33}, "sites": [["Ti", "2e", 0.2298, 0.25, 0.3712], ["S", "2e", -0.0027, 0.25, 0.7732], ["S", "2e", 0.5882, 0.25, 0.773], ["S", "2e", 0.7433, 0.25, 0.457]], "relaxed_in": "revTPSS", "starting_structure": "a measured one from the Crystallography Open Database"}, "notes_on_the_results": {"notes": ["Optical vibrations at Γ in cm⁻¹, each with the element that has the largest share of its kinetic energy: 76 (95% S), 91 (93% S), 92 (100% S), 99 (100% S), 111 (71% S), 122 (58% S), 161 (73% S), 196 (94% S), 211 (100% S), 213 (99% S), 266 (67% Ti), 266 (66% Ti), 285 (99% S), 295 (87% S), 300 (77% S), 308 (52% Ti), 333 (58% Ti), 366 (52% S), 399 (51% Ti), 550 (97% S), 552 (97% S). In a polar crystal these are the transverse frequencies.", "Each element's frequency in cm⁻¹, if one of its atoms moved in every primitive cell, all in step, with the other atoms held, as a root mean square over sites and directions: Ti 265 and S 268. That leaves out the forces between an atom and its own copies, the nearest 3.4 Å away, so an atom that moved alone could be far faster. The root mean square of all the frequencies at Γ, with the three acoustic ones as zero, is 268 cm⁻¹."], "on_the_method": {"caveats": ["Its layers, chains or molecules are all but unbound in this functional, so its volume probably depends on where the relaxation stopped."]}}, "run_times": {"this_calculation": ["VASP, revTPSS forces in one displaced cell for Γ phonons, 16 runs (8 atoms, 216 k-points): 94 s to 3.3 min each on 16 vCPUs, summing to 40 min."]}}